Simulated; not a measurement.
{"formula": "Pd8CuAu3", "space_group": "P1", "property": "Mössbauer parameters", "of": {"nucleus": "197Au"}, "method": {"name": "r²SCAN", "program": "dft", "known_error": "Those of linear gold(I) were 11 to 38% too small, and those of square-planar gold(III) up to 1.9 mm/s off, most of all where the measured one is near zero. These runs use the DFT code's usual PAW data, as the ground state did."}, "notes": ["The hyperfine field rests on the calculated magnetic order, leaves out its orbital and dipolar parts, which can be as large, and isn't given as a value. It has hardly been tested at this nucleus, and may be several times off.", "Spin–orbit coupling is left out, which can move the gradients at and beside Au. In our tests it moved some heavy elements' by next to nothing, and Bi's in Bi₂Se₃ by over half.", "The gradients are those of the magnetic state, whose order, uneven filling of the orbitals or slight distortion can give a site a gradient or an asymmetry that the structure's symmetry forbids."], "caution": "Some of these results are doubtful; see the notes after them.", "values": {"sites": {"Au1": {"isomer_shift_mm_per_s": null, "quadrupole_splitting_mm_per_s": 0.23, "Vzz_1e21_V_per_m2": 2.05, "asymmetry": 0.59, "Vzz_axis": "along its bonds to Cu and Pd", "contact_hyperfine_field_T": null}, "Au2": {"isomer_shift_mm_per_s": null, "quadrupole_splitting_mm_per_s": 0.24, "Vzz_1e21_V_per_m2": 2.15, "asymmetry": 0.55, "Vzz_axis": "along its bonds to Au and Cu", "contact_hyperfine_field_T": null}, "Au3": {"isomer_shift_mm_per_s": null, "quadrupole_splitting_mm_per_s": 0.23, "Vzz_1e21_V_per_m2": 2.02, "asymmetry": 0.74, "Vzz_axis": "at 46° to its shortest bond (to Pd)", "contact_hyperfine_field_T": null}}}, "structure": {"cell": {"a": 4.832, "b": 6.256, "c": 6.83, "alpha": 68.2, "beta": 89.98, "gamma": 74.78}, "sites": [["Pd", "1a", 0, 0, 0], ["Pd", "1a", 0.0723, 0.2551, 0.5771], ["Pd", "1a", 0.167, 0.4976, 0.1688], ["Pd", "1a", 0.2451, 0.7521, 0.7504], ["Pd", "1a", 0.3233, 0.0116, 0.3277], ["Pd", "1a", 0.4171, 0.2502, 0.9213], ["Pd", "1a", 0.4935, 0.505, 0.4955], ["Pd", "1a", 0.5782, 0.7478, 0.0859], ["Cu", "1a", 0.7433, 0.2563, 0.2486], ["Au", "1a", 0.6563, 0.0104, 0.6623], ["Au", "1a", 0.8303, 0.4945, 0.842], ["Au", "1a", 0.9099, 0.7608, 0.4103]], "relaxed_in": "r²SCAN", "starting_structure": "a calculated one from the Alexandria database"}, "ground_state": {"method": "r²SCAN", "program": "dft", "energy_above_hull_meV_per_atom": 18, "magnetic_order": "ferromagnetic", "kind_of_order_is_decided_in_this_method": false}, "notes_on_the_results": {"notes": ["The parameters are for atoms at rest. Velocities are for the γ ray of 77.3 keV. The splitting has the sign of eQVzz, for the ground level's tabulated quadrupole moment Q of +547 mb (Stone, IAEA, INDC(NDS)-0833, 2021). A site's number counts its element's sites in the structure's order.", "At Au1 the isomer shift comes out as +0.93 mm/s.", "At Au1, a coarser mesh of k-points changes the quadrupole splitting by 0.01 mm/s.", "At Au1 the calculation gives a contact hyperfine field of −10.9 T, counted as positive along the crystal's net spin moment.", "At Au2 the isomer shift comes out as +0.94 mm/s.", "At Au2 the calculation gives a contact hyperfine field of −11.8 T, counted as positive along the crystal's net spin moment.", "At Au3 the isomer shift comes out as +0.90 mm/s.", "At Au3, a coarser mesh of k-points changes the quadrupole splitting by 0.01 mm/s.", "At Au3 the calculation gives a contact hyperfine field of −10.0 T, counted as positive along the crystal's net spin moment.", "By Löwdin's projections in the DFT code, Au1's d orbitals hold 9.72 electrons, and dxy + dx²−y² − (dxz + dyz)/2 − dz² is 0.00, with z along the axis of Vzz; Au2's d orbitals hold 9.72 electrons, and dxy + dx²−y² − (dxz + dyz)/2 − dz² is −0.01, with z along the axis of Vzz; Au3's d orbitals hold 9.72 electrons, and dxy + dx²−y² − (dxz + dyz)/2 − dz² is −0.01, with z along the axis of Vzz. These counts move charge from anions to cations, so they compare only between sites with like neighbours, and to about 0.03 electron. A positive imbalance makes Vzz more positive, but uneven p orbitals, which aren't counted, often outweigh it.", "The isomer shift is against a source in Pt, from the density at the nucleus by a straight line that is fitted to the measured shifts of 12 sites. It misses those by nearly a fifth of their range, so the shift isn't given as a value.", "The remaining notes are on the crystal's structure and ground state.", "The magnetic order is undecided, since the lowest states are too close to rank with confidence. DFT often gives a metal weak moments that the real one lacks, so this one's may not be real."]}, "run_times": {"this_property": ["r²SCAN single point with electric field gradients (12 atoms, 1,040 k-points, spin-polarised): 8.7 min on 16 vCPUs (Intel Xeon).", "r²SCAN single point with electric field gradients on a coarser k-mesh as a check (12 atoms, 560 k-points, spin-polarised): 7.5 min on 16 vCPUs (Intel Xeon).", "r²SCAN single point (12 atoms, 560 k-points, spin-polarised): 4.3 min on 16 vCPUs (AMD EPYC).", "Together these used 5.5 vCPU-hours."]}}